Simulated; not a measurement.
{"formula": "K2SiP2", "space_group": "Ibam", "property": "Bader charges", "method": {"name": "r²SCAN+rVV10, with Bader's analysis of the density", "program": "our DFT code", "known_error": "In our tests on over 100 crystals, our DFT code's and VASP's mean charges of an element differed by 0.01 e in the median, and by about 0.3 e at most, in perchlorates, where our DFT code's match a calculation with all the electrons."}, "notes": ["A Bader charge is not an oxidation state: in a salt it's usually smaller, and in an alloy it also counts how the atoms share the space.", "Our own script averages the atoms' charges, and gives any maximum of the density on a bond between two like atoms of a non-metal or metalloid to those atoms.", "The remaining notes are on the crystal's structure and ground state.", "The gap in r²SCAN+rVV10 is typically 20 to 30% too narrow, by our tests."], "values": {"mean_charges_e": {"K": 0.78, "Si": 1.98, "P": -1.77}, "mean_basin_volumes_Å3": {"K": 22.6, "Si": 8.9, "P": 39.6}}, "structure": {"cell": {"a": 6.805, "b": 12.898, "c": 6.071}, "sites": [["K", "8j", 0.1603, 0.3536, 0], ["Si", "4a", 0, 0, 0.25], ["P", "8j", 0.1666, 0.0968, 0]], "relaxed_in": "r²SCAN+rVV10", "starting_structure": "a calculated one from the Materials Project"}, "ground_state": {"method": "r²SCAN+rVV10", "program": "our DFT code", "energy_above_hull_meV_per_atom": 0, "magnetic_order": "none"}, "run_times": {"this_property": ["Our DFT code, r²SCAN+rVV10 single point with Bader charges (10 atoms, 147 k-points): 27 s on 4 vCPUs (AMD EPYC)."]}}